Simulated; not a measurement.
{"formula": "Co3S4", "space_group": "Fd-3m", "property": "lattice thermal conductivity", "of": {"temperature_K": 600}, "method": {"name": "the phonons' Boltzmann equation with three-phonon, four-phonon and isotope scattering but none by spins, and wave-like tunnelling between branches, on forces from r²SCAN", "program": "The DFT code, phono3py 4.13 and FourPhonon 1.3, with our own scripts for the force constants", "known_error": "In our test of r²SCAN near 300 K on 44 crystals that are bonded in three dimensions, it lay typically 13% above single crystals' measured values and 50% above polycrystals', and one in ten was off by a factor of 2. None of those was a metal or a magnet, or held hydrogen."}, "notes": ["The conductivity is a mean over directions, for the perfect lattice as it is at 0 K, whether or not that survives to this temperature.", "The force constants were fitted to the forces in 44 randomly displaced supercells, with Born charges found by perturbation theory with PBEsol+U, on the crystal as relaxed in that, with a U of 3.32 eV on Co.", "The forces are those of the antiferromagnetic state that was calculated, at 0 K. Heat that the spins carry is left out, and so is their scattering of phonons. That scattering would lower the lattice's part, above all where the spins are disordered. In our test at 300 K, MnF₂, MnO and MnTe, and NiO and Fe₂O₃ with a U, came out at 0.7 to 1.4 times their measured conductivities, but Cr₂O₃ at 3.4 times.", "The strongest bonds set the cubic forces' share, which says little of a loosely held atom.", "The carriers' medians are weighted by the heat that each mode carries, and that of the free path needn't be the product of the other two. These medians follow whichever modes still carry the heat, so more scattering can raise them.", "Branches are counted from the lowest at each wavevector.", "The phonons' mesh has 729 wavevectors, and a listed mode's share of the heat is that of all its equivalent wavevectors together. The modes nearest Γ also stand for the longer waves that the mesh misses, so their shares, and those of the lowest frequencies, depend on the mesh.", "Tunnelling between branches is in the conductivity, and is left out of the shares of the heat and of the medians.", "The grains' walls are taken to scatter every phonon.", "An element's sites are numbered in the order in which the structure lists them.", "The heat capacity and the diffusivity too are the vibrations' alone.", "Wavevectors q are in the reciprocal axes of the conventional cell.", "The remaining notes are on the crystal's structure and ground state.", "r²SCAN's large moments can open a gap in a chalcogenide or pnictide of Fe, Co or Ni that is really a metal, as FeSe is, though a real gap may also be over twice as wide.", "r²SCAN can choose the wrong magnetic order, or give one to a crystal that really has none."], "structure": {"origin_choice": 2, "cell": {"a": 9.446}, "sites": [["Co", "8a", 0.125, 0.125, 0.125], ["Co", "16d", 0.5, 0.5, 0.5], ["S", "32e", 0.2618, 0.2618, 0.2618]], "relaxed_in": "r²SCAN", "starting_structure": "a measured one from the Crystallography Open Database"}, "values": {"conductivity_W_per_m_K": 16, "isotopically_pure_conductivity_W_per_m_K": 16, "conductivity_in_100_nm_grains_W_per_m_K": 8.7, "frequency_below_which_heat_is_carried_in_100_nm_grains_cm-1": {"50%": 102, "90%": 235}, "percent_of_heat_by_the_lowest_three_branches_in_100_nm_grains": 70, "lattice_thermal_diffusivity_mm2_per_s": 6.0, "isochoric_heat_capacity_MJ_per_m3_K": 2.65, "heat_carriers": {"median_free_path_nm": 70, "median_speed_km_per_s": 3.5, "median_lifetime_ps": 18, "percent_of_heat_capacity_that_carries_half_the_heat": 1.1}, "frequency_below_which_heat_is_carried_cm-1": {"50%": 79, "90%": 187}, "percent_of_heat_by_frequency_cm-1": {"0 to 25": 9, "25 to 50": 25, "50 to 75": 13, "75 to 100": 19, "100 to 125": 15, "125 to 150": 5, "150 to 175": 3, "175 to 200": 3, "200 to 225": 2, "225 to 250": 2, "over 250": 4}, "percent_of_heat_by_branch": {"1": 26, "2": 33, "3": 24, "4": 2, "5": 2, "6": 0, "7 to 42": 13}, "modes_that_carry_the_most_heat": [{"branch": 3, "at": "q = (1/9, 1/9, 1/9)", "equivalent_wavevectors": 8, "frequency_cm-1": 43, "speed_km_per_s": 6.3, "lifetime_ps": 70, "percent_of_heat": 7.2}, {"branch": 2, "at": "q = (1/9, 1/9, 1/9)", "equivalent_wavevectors": 8, "frequency_cm-1": 24, "speed_km_per_s": 3.5, "lifetime_ps": 140, "percent_of_heat": 4.5}, {"branch": 1, "at": "q = (1/9, 1/9, 1/9)", "equivalent_wavevectors": 8, "frequency_cm-1": 24, "speed_km_per_s": 3.5, "lifetime_ps": 140, "percent_of_heat": 4.5}, {"branch": 2, "at": "q = (1/3, 1/9, 1/9)", "equivalent_wavevectors": 24, "frequency_cm-1": 48, "speed_km_per_s": 3.5, "lifetime_ps": 48, "percent_of_heat": 3.2}, {"branch": 2, "at": "q = (2/9, 2/9, 0)", "equivalent_wavevectors": 12, "frequency_cm-1": 42, "speed_km_per_s": 3.8, "lifetime_ps": 68, "percent_of_heat": 2.9}, {"branch": 3, "at": "q = (1/3, 1/9, 1/9)", "equivalent_wavevectors": 24, "frequency_cm-1": 80, "speed_km_per_s": 5.9, "lifetime_ps": 15, "percent_of_heat": 2.8}, {"branch": 3, "at": "q = (2/9, 2/9, 0)", "equivalent_wavevectors": 12, "frequency_cm-1": 69, "speed_km_per_s": 6.0, "lifetime_ps": 24, "percent_of_heat": 2.5}, {"branch": 1, "at": "q = (1/3, 1/9, 1/9)", "equivalent_wavevectors": 24, "frequency_cm-1": 48, "speed_km_per_s": 3.7, "lifetime_ps": 33, "percent_of_heat": 2.5}], "heat_capacity_weighted_anharmonic_linewidth_percent_of_frequency": 0.94, "cubic_forces_at_classical_thermal_displacements_percent_of_harmonic": 22, "four_phonon_percent_of_heat_carrying_phonons_scattering": 8, "tunnelling_percent_of_conductivity": 3}, "ground_state": {"method": "r²SCAN", "program": "dft", "energy_above_hull_meV_per_atom": 0, "magnetic_order": "antiferromagnetic"}, "notes_on_the_results": {"notes": ["The conductivity would be 10% higher without four-phonon scattering, and 1% lower in the relaxation-time approximation.", "Our own correction for the longest sound waves, which phono3py's mesh samples poorly, gives 12% of the conductivity.", "Tunnelling isn't calculated again for the mean values without four-phonon scattering, with one isotope of each element and in grains, but is held at 0.40 W/(m K).", "By the fitted force constants, the lowest optical mode at Γ is 156 cm⁻¹, with 79% of its kinetic energy on Co (79% on Co1) and 21% on S; and the lowest mode of the waves that double the cell, at L, is 91 cm⁻¹, moving the atoms mostly across the wavevector, with 56% of its kinetic energy on Co (41% on Co2 and 15% on Co1) and 44% on S.", "A separate calculation of its harmonic spectrum, by frozen waves, found no imaginary mode at its own wavevectors."]}, "run_times": {"this_property": ["Drawing of randomly displaced supercells: 2 s on 4 vCPUs (Intel Xeon).", "r²SCAN single point, 48 runs (spin-polarised): from 44 s (42 atoms, 36 k-points) to 4.9 min (70 atoms, 72 k-points) on 16 vCPUs (AMD EPYC), summing to 80 min.", "PBEsol+U single point, 5 runs (14 atoms, spin-polarised): from 10 s (3×3×3 k-mesh, light settings) to 24 s (6×6×6 k-mesh) on 4 vCPUs (AMD EPYC), summing to 70 s.", "PBEsol+U search for the lowest filling of the orbitals, 2 runs (14 atoms, 16 k-points, spin-polarised, light settings): 6 to 17 s each on 4 vCPUs (AMD EPYC).", "PBEsol+U relaxation (14 atoms, 5×5×5 k-mesh, spin-polarised, 4 steps): 30 s on 4 vCPUs (AMD EPYC).", "PBEsol+U single point with band energies, 3 runs (14 atoms, 6×6×6 k-mesh, spin-polarised): from 32 s (bands at 11 k-points) to 42 s (bands at 30 k-points) on 4 vCPUs (AMD EPYC), summing to 1.9 min.", "PBEsol+U DFPT permittivity and Born charges with their ground state (14 atoms, 5×5×5 k-mesh, 10×10×10 k-mesh for the field's response in a reduced basis, spin-polarised): 3.4 min on 16 vCPUs (AMD EPYC).", "phono3py and FourPhonon, phonon Boltzmann transport with three-phonon scattering and randomly sampled four-phonon processes, after a fit of force constants to given forces (14 atoms, 729 three-phonon q-points): 2.0 min on 16 vCPUs (AMD EPYC).", "Together these used 23 vCPU-hours."]}}